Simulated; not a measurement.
{"formula": "Tl2Cd2(SO4)3", "space_group": "P2_13", "property": "the elastic constants, and the bulk, shear and Young's moduli", "method": {"name": "small strains, starting from the crystal as relaxed in rVV10", "program": "VASP 6.6.1", "run_in": "rVV10", "as_run": ["VASP strained the relaxed crystal, in rVV10."], "in_general": "The cell is strained slightly along each independent direction, its atoms are relaxed, and the elastic constants are read from the stresses, in the ground state's own method and magnetic order. The moduli are Hill's means for a dense polycrystal at 0 K. They say how a perfect crystal gives at first, and nothing of when it yields or breaks. Our DFT code, VASP or ABINIT gives the forces and stresses, and our own scripts fit the constants to them. Outside our DFT code they also relax the atoms, and they correct VASP's stress for its cutoff."}, "notes": ["VASP strained the relaxed crystal, in rVV10."], "values": {"bulk_modulus_in_GPa": 37, "shear_modulus_in_GPa": 20, "Young's_modulus_in_GPa": 51}, "structure": {"cell": {"a": 10.397}, "sites": [["Tl", "4a", 0.0601, 0.0601, 0.0601], ["Tl", "4a", 0.8196, 0.8196, 0.8196], ["Cd", "4a", 0.3372, 0.3372, 0.3372], ["Cd", "4a", 0.5819, 0.5819, 0.5819], ["S", "12b", 0.0142, 0.2302, 0.3784], ["O", "12b", 0.0265, 0.5962, 0.1611], ["O", "12b", -0.0028, 0.0521, 0.7675], ["O", "12b", 0.0284, 0.8238, 0.2219], ["O", "12b", 0.1, 0.8444, 0.7321]], "relaxed_in": "rVV10", "starting_structure": "a measured one from the Crystallography Open Database"}, "notes_on_the_results": {"notes": ["Elastic constants in GPa (atoms relaxed under strains of about 1%): C₁₁ = 66.4, C₁₂ = 22.2, C₄₄ = 19.1.", "A polycrystal, by Hill's mean: bulk modulus 37.0 GPa, shear modulus 20.3 GPa, Young's modulus 51.4 GPa, Poisson's ratio 0.27."]}, "run_times": {"this_calculation": ["The learned potential PET-OMat, finite-difference Hessian to precondition DFT's relaxation, 3 runs (76 atoms): 16 to 80 s each on 4 vCPUs (AMD EPYC), summing to 2.9 min.", "VASP, rVV10 relaxation in a fixed cell for the elastic constants, 3 runs (76 atoms, 3×3×3 k-mesh): from 30 min (4 steps) to 3.2 h (11 steps) on 32 vCPUs (AMD EPYC), summing to 6.8 h.", "Together these used 218 vCPU-hours."]}}